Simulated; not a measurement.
{"formula": "LaMgPdGe2", "space_group": "I-4m2", "property": "phonon-limited electrical resistivity", "method": {"name": "Harmonic phonons and their coupling to the electrons by linear response in r²SCAN, without spin–orbit coupling, and then the Boltzmann equation, whose result our own script scales to the converged plasma energy", "program": "dft", "known_error": "In our tests it gave 0.35 to 1.6 times the measured resistivities of 37 compounds, and typically 0.85 times."}, "notes": ["The mesh of phonons stands for a supercell 12 Å wide. The electrons' smearing of 0.4 eV, with which the phonons were calculated, can hide a weak charge-density wave. For the sums over the Fermi surface, the phonons and their coupling were interpolated onto a much denser mesh.", "The resistivity that is given without an axis is the inverse of the conductivity's mean over directions, the mean free path is a mean too, and the plasma energy a root mean square.", "In our tests on 20 superconductors, λ in r²SCAN was typically 1.5 times the value inferred from experiment."], "caution": "Some of these results are doubtful; see the notes after them.", "structure": {"cell": {"a": 4.265, "c": 11.148}, "sites": [["La", "2a", 0, 0, 0], ["Mg", "2c", 0, 0.5, 0.25], ["Pd", "2d", 0, 0.5, 0.75], ["Ge", "4e", 0, 0, 0.3882]], "relaxed_in": "r²SCAN", "starting_structure": "a calculated one from the Open Quantum Materials Database"}, "values": {"resistivity_300K_microohm_cm": 20, "resistivity_by_axis_300K_microohm_cm": {"a": 18, "c": 26}, "resistivity_rise_300K_percent_per_K": 0.36, "resistivity_77K_microohm_cm": 3.6, "resistivity_of_8nm_wire_along_best_of_three_axes_300K_microohm_cm": 44, "current_weighted_mean_free_path_300K_nm": 12, "drude_lifetime_300K_fs": 16, "electronic_thermal_conductivity_by_wiedemann_franz_300K_W_per_m_K": 36, "plasma_energy_eV": 3.9, "plasma_energy_by_axis_eV": {"a": 4.1, "c": 3.5}, "root_mean_square_fermi_speed_1e6_m_per_s": 0.66, "states_of_both_spins_at_fermi_level_per_eV_per_atom": 0.27, "electron_phonon_coupling_lambda": 0.27, "transport_electron_phonon_coupling": 0.27, "phonon_energy_below_which_half_of_the_transport_coupling_lies_meV": 13, "phonon_energy_below_which_half_of_the_resistivity_at_77K_lies_meV": 12}, "ground_state": {"method": "r²SCAN", "program": "dft", "energy_above_hull_meV_per_atom": 0, "magnetic_order": "none"}, "notes_on_the_results": {"notes": ["In μΩ cm, the resistivity is 1207 times the transport coupling, λ_tr, over the square of the plasma energy in eV, times 0.97 for how fully 300 K excites the phonons, and times 0.98 for the rest: the current favours the states that scatter least, and the bands change within kT of the Fermi level. The rise with temperature and the value at 77 K are by Ziman's formula, which at 77 K lay 10 to 80% above the full Boltzmann equation in our tests.", "The wire is a square one along b, the best of three directions at right angles, whose walls scatter every electron diffusely. Wires in other directions may differ: in our two tests on cubic metals, they gave up to 7% more in NiAl, and about twice as much in ReO₃.", "The mean free path isn't scaled to the converged plasma energy, and its convergence with the mesh for the Fermi surface wasn't checked. With an eighth of the points on the mesh for the Fermi surface, the resistivity comes out within 1%, and the wire's differs by under 1%. The full mesh's density of states is within 3% of the converged one. The phonons' own mesh wasn't refined. At q = (0.5, 0, 0.5) in the reciprocal axes of the cell that is given, where a distortion would double the primitive cell, the phonons are merely interpolated, so an instability there could be missed."]}, "run_times": {"this_property": ["r²SCAN single point, 2 runs (5 atoms): 4 s (100 k-points) and 9 s (864 k-points) on 4 vCPUs (AMD EPYC).", "r²SCAN relaxation (5 atoms, 400 k-points, 3 steps): 8 s on 4 vCPUs (AMD EPYC).", "r²SCAN DFPT electron–phonon coupling with its ground state, Boltzmann resistivity and Eliashberg equations (5 atoms, 432 k-points, 16-point q-mesh, 8,192-point fine k- and q-mesh): 69 min on 16 vCPUs (Intel Xeon).", "Together these used 19 vCPU-hours."]}}